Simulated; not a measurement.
{"formula": "InGaP2", "space_group": "I-42d", "property": "point defect", "of": {"defect": "P vacancy"}, "method": {"name": "HSE06 supercell at one k-point, with the atoms held where r²SCAN left them after a search in PBEsol, and corrected for its size", "program": "VASP 6.6.1, with our DFT code for the band gap and the permittivities, and pydefect 0.10.1 for the correction", "known_error": "Seven anion vacancies' levels were 0.5 eV from measured ones on average."}, "notes": ["Charges from +3 to −3 were calculated, in a supercell of 48 atoms whose images lie 10.6 Å apart. There, at one mean-value k-point, away from Γ, VASP relaxed 19 defect structures with PBEsol, and then, with r²SCAN, the best at each charge that the defect held. A relaxation stops, often at its first step in the second functional, once it is predicted to gain under 4 meV more in the first or 8 meV in the second, and that gain is counted. One that runs out of steps may have up to 50 meV left. The size correction (after Kumagai and Oba) uses a static permittivity of 12.1 to 12.2 by axis.", "The remaining notes are on the crystal's structure and ground state.", "The gap in r²SCAN is typically 20 to 30% too narrow, by our tests."], "caution": "Some of these results are doubtful; see the notes after them.", "structure": {"cell": {"a": 5.69, "c": 11.279}, "sites": [["In", "4a", 0, 0, 0], ["Ga", "4b", 0, 0, 0.5], ["P", "8d", 0.2771, 0.25, 0.125]], "relaxed_in": "r²SCAN", "starting_structure": "a calculated one from the Alexandria database"}, "values": {"host_band_gap_eV": 1.97, "stable_charges": [3, 1, -1, -2], "further_charges_may_be_stable": true, "transition_levels": [{"charges": "+3/+1", "above_valence_band_eV": 0.08, "below_conduction_band_eV": 1.89}, {"charges": "+1/-1", "above_valence_band_eV": 1.41, "below_conduction_band_eV": 0.56}, {"charges": "-1/-2", "above_valence_band_eV": 1.88, "below_conduction_band_eV": 0.09}]}, "ground_state": {"method": "r²SCAN", "program": "our DFT code", "energy_above_hull_meV_per_atom": 12, "magnetic_order": "none"}, "notes_on_the_results": {"notes": ["VASP then ran HSE06 on seven of the defect's structures and on the perfect cell, with the atoms held. Those are the states that were stable in r²SCAN or might become so, and the hybrid hasn't tested any other charge. The valence-band top is the perfect cell's highest level, moved by r²SCAN's step from its k-point to the true top, and the gap of 2.0 eV is HSE06's by our DFT code.", "As the Fermi level rises through the gap, the defect's charge goes from +3 to +1, then −1, then −2. (+3/+1) lies 0.08 eV above the valence-band top and 1.89 eV below the conduction-band bottom. It takes more than one electron at once (negative U), and there the charge +2 lies 0.21 eV higher. (+1/−1) lies 1.41 eV above the valence-band top and 0.56 eV below the conduction-band bottom. It takes more than one electron at once, but there the charge 0 lies 0.04 eV higher, so near that a negative U isn't shown. (−1/−2) lies 1.88 eV above the valence-band top and 0.09 eV below the conduction-band bottom.", "Counting from the valence-band top, the study from r²SCAN's energies, in the same gap, has (+1/0) at 1.31 eV; (0/−1) at 1.34 eV; (−1/−2) at 1.75 eV.", "At a charge of +3, its 2 nearest Ga (at first 2.37 Å away) move about 0.55 Å outwards, and its 2 nearest In (at first 2.55 Å away) move about 0.5 Å outwards. At a charge of +1, its 2 nearest Ga (at first 2.37 Å away) move about 0.45 Å outwards, and its 2 nearest In (at first 2.55 Å away) move about 0.4 Å inwards. At a charge of −1, its 2 nearest Ga (at first 2.37 Å away) move about 0.35 Å inwards, and its 2 nearest In (at first 2.55 Å away) move about 0.3 Å inwards. At a charge of −2, with one unpaired electron and 36% of the atoms' spin on one Ga and one In, its 2 nearest Ga (at first 2.37 Å away) move about 0.2 Å inwards, and its 2 nearest In (at first 2.55 Å away) move about 0.55 Å inwards.", "That near the valence-band top, and at so high a charge, (+3/+1) may not lie in the gap at all, given the error of the correction for the cell's size. That near the conduction-band bottom, and at so high a charge, (−1/−2) may not lie in the gap at all, given the error of the correction for the cell's size.", "The remaining notes are on the crystal's structure and ground state.", "Learned potentials relaxed some other structures of this formula and put them higher, and DFT didn't calculate them, so one may still be lower."]}, "run_times": {"this_property": ["Our DFT code, r²SCAN single point (8 atoms, 75 k-points): 7 s on 4 vCPUs (AMD EPYC).", "Our DFT code, HSE06 single point with band energies (8 atoms, 75 k-points, bands at 3 k-points): 41 s on 16 vCPUs (Intel Xeon).", "Our DFT code, r²SCAN single point with band energies (8 atoms, 5×5×5 k-mesh, bands at 4 k-points): 5 s on 4 vCPUs (AMD EPYC).", "Our DFT code, r²SCAN DFPT Γ-point phonons, permittivity and Born charges with their ground state (8 atoms, 75 k-points, 8×8×8 k-mesh for the density and further k-points of its own for the field's response): 34 s on 16 vCPUs (AMD EPYC).", "pydefect, finite-size charge corrections, 28 runs: 2 to 5 s each on 4 vCPUs, summing to 63 s.", "Its runs, timed or not, include those on the perfect crystal, and the semilocal search for the defect's structures."]}}